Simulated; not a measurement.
{"formula": "CuInO2", "space_group": "R-3m", "property": "the optical frequencies, with the atoms that move in each", "method": {"name": "lattice dynamics at Γ, starting from the crystal as relaxed in r²SCAN+D3", "program": "our DFT code", "run_in": "r²SCAN+D3", "as_run": ["Our DFT code calculated the vibrations at Γ by perturbation theory in r²SCAN+D3, for the relaxed crystal."], "in_general": "The harmonic frequencies at the zone centre of the primitive cell are calculated in the ground state's own method and magnetic order, for a metal or an insulator. They leave out the longitudinal shift, anharmonicity and the rest of the zone, so they can't show that a crystal is stable. Against 15 or more crystals' measurements, r²SCAN's and HSE06's highest frequency was typically 2 or 3% off, more if soft. Our DFT code gives the force constants, or VASP the forces on displaced atoms, from which our own scripts take them. The scripts impose the crystal's symmetry and the acoustic sum rule, and find the modes."}, "notes": ["Our DFT code calculated the vibrations at Γ by perturbation theory in r²SCAN+D3, for the relaxed crystal."], "structure": {"cell": {"a": 3.292, "c": 17.301}, "sites": [["Cu", "3a", 0, 0, 0], ["In", "3b", 0, 0, 0.5], ["O", "6c", 0, 0, 0.1055]], "relaxed_in": "r²SCAN+D3", "starting_structure": "a measured one from the Crystallography Open Database"}, "values": {"lowest_optical_vibration_at_Γ_in_cm⁻¹": 127, "highest_vibration_at_Γ_without_the_longitudinal_shift_in_cm⁻¹": 679}, "notes_on_the_results": {"notes": ["Optical vibrations at Γ in cm⁻¹, each with the element that has the largest share of its kinetic energy: 127 (×2, 68% Cu), 275 (48% Cu), 350 (×2, 100% O), 385 (×2, 83% O), 625 (77% O), 679 (100% O). In a polar crystal these are the transverse frequencies.", "Each element's frequency in cm⁻¹, if one of its atoms moved in every primitive cell, all in step, with the other atoms held, as a root mean square over sites and directions: Cu 222, In 177 and O 458. That leaves out the forces between an atom and its own copies, the nearest 3.3 Å away, so an atom that moved alone could be far faster. The root mean square of all the frequencies at Γ, with the three acoustic ones as zero, is 354 cm⁻¹."]}, "run_times": {"this_calculation": ["Our DFT code, r²SCAN+D3 DFPT Γ-point phonons with their ground state (4 atoms, 500 k-points): 86 s on 16 vCPUs (AMD EPYC)."]}}